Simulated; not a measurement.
{"material": "La₂Ni₃ on SiGe(110)", "family": "metallic compounds on silicon and germanium", "design": {"semiconductor": "SiGe", "face": "(110)", "contact": "La2Ni3"}, "name": "La₂Ni₃ on SiGe(110)", "semiconductor": "SiGe", "semiconductor_face": "(110)", "contact": "La2Ni3", "contact_structure": "relaxed from COD 1540869", "contact_space_group": "Cmce", "spin": "none, so any magnetic order is left out", "terminating_element": null, "segregated_element": null, "method": "Periodic cells of alternating semiconductor and contact, each with two interfaces and its own orientation of the contact, which takes the strain. The learned potential PET-MAD chose each cell's endings and arrangement. Our DFT code then relaxed all but the semiconductor's middle in r²SCAN (PAW, 480 eV). A barrier joins r²SCAN's Fermi level to the bulk's HSE06 band edges through the electrostatic potential in that middle, with spin–orbit coupling in the valence edge. It and the interface energy are means of the cell's two interfaces. The interface energy is against the bulk semiconductor and the strained contact, whose strain energy is the learned potential's, at the chemical potentials given, which are in the middle of any range that is left free, and against the pure element for any added atoms. That with no reservoir has each cell at the potentials that favour it least, of those that the two crystals allow. A relaxation has settled once its forces are under 0.12 eV/Å and the next step promises under 0.03 eV, or once they are under 0.35 eV/Å and two steps have gained under 0.03 eV.", "check_against_measurements": {"summary": "This method failed its comparison with measurements on such contacts. Against published barriers of 12 compound contacts on Si and Ge, half of them sputtered nitrides and most with one reading, it was 0.30 eV off (root mean square). The difference between two contacts was 0.36 eV off, which is worse than the 0.26 eV of predicting none, and had the right sign in only 7 of 18 pairs that differ by 0.2 eV or more. Three of the nitrides, including the worst miss, had an amorphous layer at the interface, which the calculation lacks, but it fails without them too. SiGe and interface energies are unchecked. So these values are this method's, and aren't known to be a real contact's.", "properties": {}}, "notes": ["every interface is clean and at 0 K; the search lets the outer 3 to 4 Å of each crystal mix, which for a reactive metal can take up most or all of the contact, as that may be only 11 Å thick", "the search is short and can miss the lowest arrangement, and the barriers have no image lowering or band bending", "the k-mesh is shifted to leave out the zone's centre, so states at a band's very edge aren't sampled; a negative barrier means that the Fermi level lies in the band, and its size is rough", "VASP supplied the band edges' small steps from the k-mesh to the true extrema, and the spin–orbit shift", "SiGe is an ordered crystal, which stands for the alloy with equal parts"], "caution": "Some of these results are doubtful; see the notes after them.", "electron_barrier_eV": 0.9, "hole_barrier_eV": 0.14, "hse06_band_gap_eV": 1.03, "interface_energy_J_per_m2": -1.14, "interface_energy_with_no_reservoir_J_per_m2": -1.03, "values_are": "means over the cells", "cells_without_a_result": 0, "barrier_standard_error_eV": 0.14, "barrier_standard_error_is": "from the 0.14 eV by which such a contact's cells usually scatter", "chemical_potentials_against_the_elements_eV": {"Si": 0.01, "Ge": 0.01, "La": -0.34, "Ni": -0.22}, "cells": [{"contact_face": "(110)", "contact_strains_percent": [2.3, -1.1], "area_angstrom2": 43.5, "formula": "Ge27La15Ni20Si26", "electron_barrier_eV": 0.9, "hole_barrier_eV": 0.14, "interface_energy_J_per_m2": -1.14, "depth_of_the_deepest_atom_whose_bonding_differs_from_the_bulks_angstrom": 3.7, "k_mesh": [6, 4, 1], "largest_force_eV_per_angstrom": 0.11, "relaxation_settled": true, "thickest_mixed_layer_angstrom": 5.1, "contact_atoms": 35, "contact_atoms_over_3.6_angstrom_from_the_semiconductors": 13, "structure_from_the_learned_potential": {"lattice_angstrom": [[0.0, 5.545, 0.0], [-7.841, 0.0, 0.0], [-2.265, 0.269, 41.336]], "species": ["Ni", "La", "Ni", "Ni", "La", "Ni", "Si", "La", "Ge", "Ni", "La", "Ge", "Si", "Ge", "La", "La", "Ge", "Si", "Si", "Si", "Si", "Ge", "Ge", "Si", "Si", "Ge", "Ge", "Si", "Si", "Ge", "Ge", "Si", "Si", "Ge", "Ge", "Si", "Si", "Ge", "Ge", "Si", "Si", "Ge", "Ge", "Si", "Si", "Ge", "Ge", "Si", "Si", "Ge", "Ge", "Ge", "Si", "Si", "Ge", "Ge", "Ge", "Si", "Si", "Ni", "La", "Si", "Ni", "Ge", "Ge", "Si", "Ni", "La", "La", "Ni", "Ge", "Ni", "Ni", "La", "Ni", "Ni", "La", "Ni", "La", "Ni", "Ni", "La", "Ni", "La", "Ni", "Ni", "La", "Ni"], "cartesian_positions_angstrom": [[-3.651, 2.616, -18.0], [-4.655, 0.162, -17.224], [-6.836, 4.388, -16.66], [-0.173, 0.878, -16.772], [-1.584, 3.796, -16.432], [-4.71, 2.996, -15.902], [-6.832, 2.355, -15.641], [-2.476, 1.414, -14.05], [-3.832, 4.328, -14.184], [0.019, 2.85, -13.679], [-6.682, 5.342, -13.779], [-5.403, 2.459, -13.454], [-1.723, 4.115, -12.95], [-1.955, 0.148, -11.026], [-7.799, 2.792, -10.631], [-3.95, 2.896, -10.663], [-5.907, -0.021, -10.826], [-3.922, 0.233, -9.464], [-7.877, 0.183, -9.442], [-1.958, 2.648, -8.042], [-5.864, 2.734, -8.023], [-7.87, 4.102, -7.688], [-3.882, 4.134, -7.701], [-3.916, 0.037, -5.832], [-0.002, 0.033, -5.835], [-5.877, 1.424, -5.956], [-1.958, 1.416, -5.938], [-1.96, 2.772, -3.921], [-5.881, 2.772, -3.921], [-3.921, 4.158, -3.921], [0.0, 4.158, -3.921], [0.0, 0.0, -1.96], [-3.921, 0.0, -1.96], [-1.96, 1.386, -1.96], [-5.881, 1.386, -1.96], [-5.881, 2.772, 0.0], [-1.96, 2.772, 0.0], [0.0, 4.158, 0.0], [-3.921, 4.158, 0.0], [-3.921, 0.0, 1.96], [0.0, 0.0, 1.96], [-5.881, 1.386, 1.96], [-1.96, 1.386, 1.96], [-1.96, 2.772, 3.921], [-5.881, 2.772, 3.921], [-3.921, 4.158, 3.921], [0.0, 4.158, 3.921], [-0.011, -0.029, 5.909], [-3.912, 0.012, 5.895], [-1.943, 1.401, 5.899], [-5.898, 1.363, 5.855], [-3.943, 4.122, 7.823], [-5.88, 2.751, 7.8], [-1.982, 2.775, 7.881], [0.009, 4.179, 7.931], [-2.081, 1.27, 9.771], [-5.722, 1.444, 9.78], [-7.787, 0.112, 9.9], [-3.973, 5.244, 9.945], [-4.935, 3.097, 11.276], [-7.816, 3.149, 11.586], [-2.917, 2.326, 11.877], [-3.174, 4.561, 12.059], [-5.463, 5.209, 12.228], [-1.649, 0.468, 13.026], [-4.997, 2.986, 13.598], [-3.991, 1.01, 13.517], [-7.029, 0.716, 14.674], [-1.852, 3.247, 14.809], [-6.608, 3.554, 15.031], [-4.4, 4.858, 15.359], [-2.318, 0.46, 15.345], [-7.862, 2.945, 16.953], [-4.663, 2.036, 16.87], [-6.01, 4.66, 17.15], [-2.137, 3.083, 18.154], [-0.927, 0.162, 17.792], [-4.082, 4.495, 18.651], [-7.17, 3.068, 19.5], [-6.058, 0.276, 19.276], [-2.087, 4.442, 20.184], [-3.262, 1.542, 20.109], [-0.153, 0.198, 20.857], [-4.705, 4.455, 21.487], [-6.033, 1.464, 21.414], [-2.004, 5.582, 22.454], [-0.973, 2.879, 22.545], [-4.064, 1.443, 22.909]]}, "structure_relaxed_in_r2scan": {"lattice_angstrom": [[0.0, 5.545, 0.0], [-7.841, 0.0, 0.0], [-2.255, 0.246, 41.4]], "species": ["Ni", "La", "Ni", "Ni", "La", "Ni", "Si", "La", "Ge", "Ni", "La", "Ge", "Si", "Ge", "La", "La", "Ge", "Si", "Si", "Si", "Si", "Ge", "Ge", "Si", "Si", "Ge", "Ge", "Si", "Si", "Ge", "Ge", "Si", "Si", "Ge", "Ge", "Si", "Si", "Ge", "Ge", "Si", "Si", "Ge", "Ge", "Si", "Si", "Ge", "Ge", "Si", "Si", "Ge", "Ge", "Ge", "Si", "Si", "Ge", "Ge", "Ge", "Si", "Si", "Ni", "La", "Si", "Ni", "Ge", "Ge", "Si", "Ni", "La", "La", "Ni", "Ge", "Ni", "Ni", "La", "Ni", "Ni", "La", "Ni", "La", "Ni", "Ni", "La", "Ni", "La", "Ni", "Ni", "La", "Ni"], "cartesian_positions_angstrom": [[-3.602, 2.653, -18.037], [-4.6, 0.225, -17.154], [-6.828, 4.457, -16.673], [-0.189, 0.922, -16.831], [-1.584, 3.837, -16.387], [-4.726, 3.074, -15.968], [-6.842, 2.383, -15.655], [-2.442, 1.42, -13.916], [-3.829, 4.384, -14.182], [0.031, 2.953, -13.7], [-6.658, 5.446, -13.671], [-5.308, 2.488, -13.597], [-1.712, 4.144, -12.904], [-1.962, 0.186, -10.951], [-7.822, 2.834, -10.605], [-3.974, 2.937, -10.719], [-5.942, 0.01, -10.733], [-3.939, 0.281, -9.373], [-7.912, 0.22, -9.328], [-1.989, 2.569, -8.071], [-5.854, 2.694, -8.022], [-7.889, 4.05, -7.695], [-3.891, 4.105, -7.716], [-3.916, 0.015, -5.835], [-0.003, 0.012, -5.844], [-5.876, 1.41, -5.955], [-1.965, 1.401, -5.939], [-1.96, 2.772, -3.921], [-5.881, 2.772, -3.921], [-3.921, 4.158, -3.921], [0.0, 4.158, -3.921], [0.0, 0.0, -1.96], [-3.921, 0.0, -1.96], [-1.96, 1.386, -1.96], [-5.881, 1.386, -1.96], [-5.881, 2.772, 0.0], [-1.96, 2.772, 0.0], [0.0, 4.158, 0.0], [-3.921, 4.158, 0.0], [-3.921, 0.0, 1.96], [0.0, 0.0, 1.96], [-5.881, 1.386, 1.96], [-1.96, 1.386, 1.96], [-1.96, 2.772, 3.921], [-5.881, 2.772, 3.921], [-3.921, 4.158, 3.921], [0.0, 4.158, 3.921], [-0.01, -0.024, 5.894], [-3.911, 0.013, 5.898], [-1.948, 1.4, 5.896], [-5.9, 1.364, 5.846], [-3.945, 4.137, 7.836], [-5.866, 2.749, 7.774], [-1.976, 2.778, 7.877], [0.018, 4.191, 7.918], [-2.092, 1.267, 9.771], [-5.726, 1.462, 9.768], [-7.773, 0.111, 9.903], [-3.967, 5.23, 9.992], [-4.932, 3.108, 11.274], [-7.779, 3.166, 11.6], [-2.877, 2.324, 11.875], [-3.26, 4.501, 12.209], [-5.52, 5.261, 12.173], [-1.649, 0.464, 12.999], [-4.907, 3.055, 13.591], [-4.015, 1.018, 13.472], [-7.014, 0.791, 14.707], [-1.834, 3.259, 14.825], [-6.595, 3.589, 14.998], [-4.399, 4.892, 15.334], [-2.32, 0.471, 15.278], [-7.888, 2.986, 16.937], [-4.615, 2.053, 16.884], [-6.024, 4.654, 17.156], [-2.165, 3.009, 18.136], [-1.025, 0.115, 17.791], [-4.086, 4.462, 18.672], [-7.189, 3.068, 19.466], [-6.058, 0.28, 19.285], [-2.078, 4.383, 20.186], [-3.265, 1.506, 20.222], [-0.161, 0.186, 20.844], [-4.721, 4.462, 21.494], [-6.069, 1.475, 21.437], [-1.971, 5.54, 22.475], [-0.906, 2.882, 22.616], [-4.081, 1.428, 22.918]]}}], "notes_on_the_results": {"notes": ["in its cell the two crystals have mixed, so the interface isn't abrupt: the barrier there is that of the mixed layer found, and not of the contact's own crystal and face, and the interface energy includes the heat of that reaction, as far as this thin cell and short search let it go", "the search could add or remove atoms at the chemical potentials given, as if from a reservoir, and the interface energy includes what that gained; had the two crystals been their only source, with pure elements left over, the same cells would give −1.03 J/m², or less if those elements reacted in turn"]}, "run_times": ["structure search with the learned potential PET-MAD (88 atoms): 553 s on 16 vCPUs (AMD EPYC).", "r²SCAN relaxation in our DFT code (88 atoms): 78 s on 16 vCPUs (Intel Xeon).", "r²SCAN single point in our DFT code (88 atoms): 786 s on 16 vCPUs (Intel Xeon)."]}